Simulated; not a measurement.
{"formula": "Ca3MgGa3", "space_group": "Cmcm", "property": "plasma frequency and Fermi velocity", "method": {"name": "r²SCAN", "program": "The DFT code and BoltzTraP2 26.3.1", "known_error": "In our tests on 28 metals, its plasma frequencies missed the measured ones by 13% in the median and were mostly too high, most of all in the magnets Fe and FeSn, at 1.7 and 2.6 times the measured."}, "notes": ["BoltzTraP2 interpolated the bands from 5310 irreducible k-points. The sums over the Fermi surface are at 300 K, without spin–orbit coupling. The plasma frequency is Drude's, unscreened. All electrons are taken to have one mean free path λ, which isn't calculated. Correlations that make electrons heavier are left out."], "values": {"plasma_frequency_eV": 3.21, "rms_fermi_velocity_1e5_m_per_s": 4.09, "resistivity_times_mean_free_path_1e-16_ohm_m2": 21.2, "lowest_plasma_frequency_eV": 2.36, "highest_plasma_frequency_eV": 3.82, "resistivity_times_mean_free_path_along_best_axis_1e-16_ohm_m2": 15.3, "resistivity_times_mean_free_path_along_worst_axis_1e-16_ohm_m2": 32.6}, "structure": {"cell": {"a": 4.521, "b": 11.071, "c": 14.325}, "sites": [["Ca", "4c", 0, 0.0068, 0.25], ["Ca", "8f", 0, 0.2879, 0.107], ["Mg", "4a", 0, 0, 0], ["Ga", "4c", 0, 0.7135, 0.25], ["Ga", "8f", 0, 0.4172, 0.5979]], "relaxed_in": "r²SCAN", "starting_structure": "a calculated one from the Alexandria database"}, "ground_state": {"method": "r²SCAN", "program": "dft", "energy_above_hull_meV_per_atom": 40, "magnetic_order": "none"}, "notes_on_the_results": {"notes": ["The plasma frequency is 3.82 eV along c, 3.30 along a and 2.36 along b, with a root mean square of 3.21. On their own k-mesh, these sums have 0.61 states per eV and atom at the Fermi level.", "The resistivity times λ is 15.3 × 10⁻¹⁶ Ω m² along c, 22.0 along a and 32.6 along b, with a harmonic mean of 21.2."]}, "run_times": {"this_property": ["r²SCAN single point with band energies, 13 runs (14 atoms, 180 k-points): from 16 s (bands at 50 k-points) to 2.7 min (bands at 1,872 k-points) on 16 vCPUs, summing to 15 min.", "BoltzTraP2, band interpolation and Boltzmann transport, 5 runs (14 atoms, 12 bands): from 3 s (50 irreducible k-points) to 18 s (1,872 irreducible k-points) on 4 vCPUs (Intel Xeon), summing to 32 s.", "BoltzTraP2, band interpolation and Boltzmann transport (14 atoms, 12 bands, 5,310 irreducible k-points): 1.9 min on 32 vCPUs (AMD EPYC).", "Together these used 5.1 vCPU-hours."]}}